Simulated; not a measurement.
{"formula": "PtS2", "space_group": "P-3m1", "property": "relaxed structure and ground state", "method": {"name": "r²SCAN+D3", "program": "dft", "in_general": "The crystal is relaxed with density functional theory in a plane-wave PAW code, using r²SCAN+D3, with spin. That is r²SCAN, a meta-GGA functional, with the D3(BJ) correction for dispersion forces. DFT starts from a learned potential's guess (PET-MAD or PET-OMat) where that lies near the starting structure, and from the starting structure too where the guess goes far. A few collinear magnetic orders are tried wherever a moment survives, and the relaxation keeps the starting symmetry unless such an order lowers it. All this is at 0 K, for perfectly ordered crystals, without zero-point energy, spin–orbit coupling or a Hubbard U. D3 adds an attraction between pairs of atoms, whose strength goes by their elements and their numbers of neighbours. It is used with Becke–Johnson damping and without its three-body term. D4 has one, but its pair terms differ too, since they depend on charges and have other fitted numbers. In the binding between layers, chains or molecules, that difference outweighed the triples in about half of 38 crystals that we compared. For some elements the pairs' strength can change abruptly with the number of neighbours, which put steps of up to 75 meV per atom in the energies of their measured crystals as we scaled the cells. Such steps turned up with Cr, Mn, Fe, Co, Ni, Ge, Mo, Tc, Ru, Pd, In, Sn, W, Re, Tl and Pb, though seldom with some of them."}, "values": {"volume_Å3_per_atom": 18.53, "density_g_per_cm3": 7.74, "formation_energy_eV_per_atom": -0.445, "band_gap_eV": 0.77, "least_direct_gap_eV": 1.03, "magnetic_order": "none"}, "structure": {"cell": {"a": 3.552, "c": 5.088}, "sites": [["Pt", "1a", 0, 0, 0], ["S", "2d", "1/3", "2/3", 0.2402]], "relaxed_in": "r²SCAN+D3", "starting_structure": "a measured one from the Crystallography Open Database", "before_relaxation": {"space_group": "P-3m1", "cell": {"a": 3.537, "c": 5.019}, "sites": [["Pt", "1a", 0, 0, 0], ["S", "2d", "1/3", "2/3", 0.25]]}}, "measured": ["Measured at an unlisted temperature: a = 3.537 Å and c = 5.019 Å (Zeitschrift für Physikalische Chemie, Abteilung B: Chemie der Elementarprozesse, Aufbau der Materie 2, 349, 1929; COD 1541044). Cells that old were often given in kX units, and so may be 0.2% too short. The relaxed volume is 2.2% larger. In the measured cell, the relaxed fractional coordinates put every atom within 0.05 Å of its measured place."], "notes_on_the_results": {"notes": ["Relaxed PtS₂: space group P-3m1, 3 atoms in the primitive cell, 18.53 Å³ per atom, 7.74 g/cm³", "Neighbours: Pt has 6 S at 2.39 Å [PtS₆ octahedron, angles 84 to 96°]. S has 3 Pt at 2.39 Å. The shortest Pt–Pt distance is 3.55 Å.", "The strongest bonds, judged by their lengths, form layers, and the shortest contact between those is S–S at 3.35 Å.", "Formation energy: −0.445 eV per atom, from fcc Pt (space group Fm-3m) and orthorhombic S₈ (space group Fddd).", "Magnetism: no moments survive from a start with parallel spins.", "Band gap (r²SCAN+D3): 0.77 eV, indirect, from Γ to a point near k = (0, 0.29, 0.29). The least direct gap is 1.03 eV, at a point near k = (0, 0.26, 0.28). Here k is in the reciprocal axes of the conventional cell."]}, "run_times": {"this_calculation": ["r²SCAN+D3 single point, 2 runs (3 atoms): 12 s (864 k-points) and 16 s (240 k-points, spin-polarised) on 4 vCPUs (Intel Xeon).", "r²SCAN+D3 relaxation, 3 runs (3 atoms): from 14 s (864 k-points, 5 steps) to 29 s (240 k-points, 10 steps) on 4 vCPUs (Intel Xeon), summing to 60 s.", "r²SCAN+D3 single point with band energies, 3 runs (3 atoms, 450 k-points): from 6 s (bands at 31 k-points) to 11 s (bands at 232 k-points) on 4 vCPUs (Intel Xeon), summing to 25 s.", "s-dftd3, D3 dispersion energies at several volumes (3 atoms): 1 s on 4 vCPUs (AMD EPYC).", "Together these used 7.6 vCPU-minutes."]}}